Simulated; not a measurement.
{"formula": "Ba2N", "space_group": "P-3m1", "property": "Bader charges", "method": {"name": "r²SCAN+rVV10, with Bader's analysis of the density", "program": "our DFT code", "known_error": "In our tests on over 100 crystals, our DFT code's and VASP's mean charges of an element differed by 0.01 e in the median, and by about 0.3 e at most, in perchlorates, where our DFT code's match a calculation with all the electrons."}, "notes": ["A Bader charge is not an oxidation state: in a salt it's usually smaller, and in an alloy it also counts how the atoms share the space.", "Our own script averages the atoms' charges, and gives any maximum of the density on a bond between two like atoms of a non-metal or metalloid to those atoms.", "Electrons between the atoms, as in an electride, count as an atom's unless the density has a maximum there."], "structure": {"cell": {"a": 3.972, "c": 7.593}, "sites": [["Ba", "2d", "1/3", "2/3", 0.1968], ["N", "1a", 0, 0, 0]], "relaxed_in": "r²SCAN+rVV10", "starting_structure": "a calculated one from the Alexandria database"}, "values": {"mean_charges_e": {"Ba": 0.95, "N": -1.81}, "mean_basin_volumes_Å3": {"Ba": 40.4, "N": 19.6}, "electrons_outside_the_atoms_per_formula_unit": 0.09}, "ground_state": {"method": "r²SCAN+rVV10", "program": "our DFT code", "energy_above_hull_meV_per_atom": 0, "magnetic_order": "none"}, "notes_on_the_results": {"notes": ["The density has maxima away from the nuclei, whose 0.09 electrons per formula unit belong to no atom.", "The basins leave out 3% of the cell, where the density is under 0.001 electrons per bohr³ or belongs to no atom."]}, "run_times": {"this_property": ["Our DFT code, r²SCAN+rVV10 single point with Bader charges (3 atoms, 2,601 k-points): 17 s on 4 vCPUs (AMD EPYC)."]}}